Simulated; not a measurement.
{"formula": "MgHF3", "space_group": "P2_1/m", "property": "relaxed structure and formation energy", "method": {"name": "r²SCAN+rVV10", "program": "dft", "known_error": "On layered crystals in our tests, it missed measured formation enthalpies by 0.08 eV per atom and volumes by 1.9% on average; but in 131 F-rich crystals, r²SCAN+rVV10, mostly without a U, made every volume smaller than the measured one, by 6% on average. Its competing phases and elements may have used any of our builds. Put on one zero, their energies agreed within 0.13 meV per atom in nine of ten, but about one magnetic run in fifty ended in another state."}, "notes": ["The hull is built from a list of measured and predicted phases of these elements, in the same method. Most of those were relaxed by a learned potential and then loosely by DFT, which in a few left the potential's cell as it was.", "The formation energy leaves out zero-point energy, which matters with so much hydrogen.", "A label such as F1 counts that element's sites, in the structure's order.", "The formation energy is relative to hcp Mg, H₂ molecules and F₂ molecules.", "Our list of phases has no other structure of this formula, so none was compared.", "The gap of a halide in r²SCAN+rVV10 is typically 25 to 35% too narrow, by our tests."], "values": {"formation_energy_eV_per_atom": -2.941, "energy_above_hull_meV_per_atom": 54, "cohesive_energy_eV_per_atom": 4.3, "band_gap_eV": 8.08, "gap_is_direct": true, "least_direct_gap_eV": 8.08, "density_g_per_cm3": 2.72, "volume_Å3_per_atom": 10.06, "magnetic_order": "none", "dimensions_of_bonding": 2, "is_polar": false, "nearest_neighbours_Å": {"H–F": 1.01, "Mg–F": 1.99}, "neighbours": {"Mg": "6 F (5 at 1.99 and 1 at 2.01 Å) [MgF₆ octahedron, angles 79 to 101°]", "H": "2 F at 1.01 and 1.32 Å (172° apart)", "F1": "1 H at 1.32 Å and 2 Mg at 1.99 Å (Mg–F–Mg 100°)", "F2": "1 H at 1.01 Å and 1 Mg at 1.99 Å", "F3": "3 Mg (2 at 1.99 and 1 at 2.01 Å)"}, "shortest_distances_of_other_pairs_Å": {"Mg–Mg": 3.06}, "lowest_mixture_of_other_formulas": [{"formula": "MgF2", "space_group": "P4_2/mnm", "share_of_atoms": 0.6, "formation_energy_eV_per_atom": -3.872, "structure_is_from": "the Materials Project"}, {"formula": "HF", "space_group": "Cmc2_1", "share_of_atoms": 0.4, "formation_energy_eV_per_atom": -1.678, "structure_is_from": "our own calculations"}], "energy_above_that_mixture_meV_per_atom": 54}, "structure": {"cell": {"a": 4.725, "b": 3.061, "c": 7.002, "beta": 83.26}, "sites": [["Mg", "2e", 0.0638, 0.25, 0.1793], ["H", "2e", 0.2699, 0.25, 0.4993], ["F", "2e", 0.1195, 0.25, 0.6712], ["F", "2e", 0.3583, 0.25, 0.3603], ["F", "2e", 0.785, 0.25, 0.9827]], "relaxed_in": "r²SCAN+rVV10", "before_relaxation": {"source": "a calculated one from the Alexandria database", "space_group": "P2_1/m", "cell": {"a": 4.86, "b": 3.126, "c": 7.32, "beta": 90.77}, "sites": [["Mg", "2e", 0.0294, 0.25, 0.1837], ["H", "2e", 0.2529, 0.25, 0.5299], ["F", "2e", 0.1692, 0.25, 0.6978], ["F", "2e", 0.2992, 0.25, 0.3914], ["F", "2e", 0.8007, 0.25, 0.9486]]}}, "notes_on_the_results": {"notes": ["DFT reaches this structure both by itself and after a learned potential has taken the relaxation's first steps. No distortion of lower symmetry was looked for, except any that an order of spins or orbitals brings, so the crystal may be unstable against one.", "Through its 6 F, Mg shares edges with 4 Mg.", "The strongest bonds, judged by their lengths, form layers, and the shortest contact between those is H–F at 2.61 Å. Between atoms other than H it is F–F at 2.89 Å.", "No moments survive from a start with parallel spins.", "The band gap is direct, at Γ."]}, "run_times": {"relaxation_and_ground_state": ["The learned potential PET-MAD, first guess at the structure, which DFT may not use (10 atoms): 11 s on 4 vCPUs (AMD EPYC).", "r²SCAN+rVV10 single point, 2 runs (10 atoms, 96 k-points, spin-polarised): 9 to 10 s each on 4 vCPUs (Intel Xeon).", "r²SCAN+rVV10 relaxation, 2 runs (10 atoms): 6 s (384 k-points, 2 steps) and 8 s (96 k-points, 10 steps) on 16 vCPUs (Intel Xeon).", "r²SCAN+rVV10 relaxation, 2 runs (10 atoms): 10 s (60 k-points, 8 steps) and 12 s (48 k-points, 10 steps) on 4 vCPUs (Intel Xeon).", "r²SCAN+rVV10 single point with band energies (10 atoms, 96 k-points, bands at 180 k-points): 6 s on 16 vCPUs (Intel Xeon).", "r²SCAN+rVV10 single point with band energies (10 atoms, 96 k-points, bands at 26 k-points): 4 s on 4 vCPUs (Intel Xeon).", "Together these used 9.1 vCPU-minutes."]}}